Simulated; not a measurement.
{"formula": "Mn3N2", "space_group": "R-3c", "property": "magnetic moments under pressure", "method": {"name": "r²SCAN, from cells of slightly less and more volume with the shape and atoms relaxed, at 0 K", "program": "dft", "known_error": "In our tests of r²SCAN on three strongly magnetic metals, the net moment's fall with pressure was within 12% of the measured one in two of them, but three times too small in YFe₂, and in 29 crystals whose d ln m/d ln V was 1 or more, another meta-GGA found no magnetic order in half, and typically differed by a factor of two in the rest."}, "notes": ["r²SCAN can give V, Cr or Mn moments that are too large, or that the real metal lacks, and may then make it far too soft. In one test, on ten metals in which a third or more of the atoms were of those elements and had at least 1 μB, three bulk moduli were 24 to 43% below the measured ones, and the rest within 18%.", "The remaining notes are on the crystal's structure and ground state.", "r²SCAN can give a metal moments that are too large, or that the real one lacks, and can choose the wrong order.", "r²SCAN's large moments on Mn made several metals' volumes over 5% too large in our tests."], "caution": "The crystal's structure or ground state is in some doubt; see the notes after the results.", "values": {"log_moment_slope_with_log_volume": 0.86, "hydrostatic_bulk_modulus_GPa": 106}, "structure": {"cell": {"a": 5.073, "c": 14.455}, "sites": [["Mn", "18e", 0.324, 0, 0.25], ["N", "12c", 0, 0, 0.1556]], "relaxed_in": "r²SCAN", "starting_structure": "a calculated one from the Alexandria database"}, "ground_state": {"method": "r²SCAN", "program": "dft", "energy_above_hull_meV_per_atom": 115, "magnetic_order": "antiferromagnetic"}, "notes_on_the_results": {"notes": ["With 2% less and more volume (steps of 0.02 in ln V), and the shape and atoms relaxed, in the same magnetic order, the pressure changes by +2.16 and −2.09 GPa, which is a bulk modulus of 106 GPa. Each 1% of volume changes a by 0.39% and c by 0.23%.", "The integral of the spin density's size, which is 2.37 μB per atom, changes by −1.81% when squeezed and by +1.65% when stretched, so d ln m/d ln V is 0.86.", "The remaining notes are on the crystal's structure and ground state.", "The crystal lies 115 meV per atom above another structure of this formula, one from the Materials Project in space group I4/mmm.", "In its magnetic order, a distortion strains the crystal by up to 1.8% and shifts atoms by up to 0.05 Å, which is averaged out in the structure that is given."]}, "run_times": {"this_property": ["r²SCAN relaxation in a fixed cell, 9 runs (20 atoms, 420 k-points, spin-polarised): from 35 s (2 steps) to 83 s (6 steps) on 16 vCPUs (AMD EPYC), summing to 9.2 min."]}}